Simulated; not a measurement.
{"formula": "Y3AsTe2", "space_group": "P-3m1", "property": "optical response and colour of a metal", "method": {"name": "r²SCAN+rVV10", "program": "dft", "known_error": "In our tests on 21 metals, its reflectance near 633 nm missed the measured one by 4 percentage points in the median, but by 19 to 28 in copper, TiN and AuAl₂, and in an earlier test by 38 in VN."}, "notes": ["The spectrum is that of independent particles, without local fields or spin–orbit coupling. The free electrons' damping isn't calculated, but taken as 0.1 eV. The transitions between bands are smeared by 0.1 eV, and their lifetimes, which would smooth peaks and dips, are left out.", "A reflectance is a flat surface's at normal incidence, and the colour is that of its mirror reflection in daylight. They and ε are means over polarisations. The film is free-standing and has that mean ε, and the sunlight is AM1.5G. The sphere is far smaller than the wavelength, and a value for a range is a mean over photon energy. The dip is the lowest clear local minimum from 390 to 750 nm, and its place is only rough.", "The lowest plasmon is taken as the first energy at which ε₁ rises through zero with an ε₂ under 2, or under 5 if that zero is sharp. The strongest peak of energy loss can lie far higher."], "structure": {"cell": {"a": 4.233, "c": 10.598}, "sites": [["Y", "1a", 0, 0, 0], ["Y", "2d", "1/3", "2/3", 0.3584], ["As", "1b", 0, 0, 0.5], ["Te", "2d", "1/3", "2/3", 0.8262]], "relaxed_in": "r²SCAN+rVV10", "starting_structure": "a calculated one from the Open Quantum Materials Database"}, "values": {"unscreened_plasma_energy_of_free_electrons_eV": 4.31, "polarisation_of_plasmon_and_onset": "none, as they are those of the mean ε", "lowest_plasmon_eV": 1.7, "interband_onset_eV": null, "width_of_clear_window_above_plasmon_eV": 0.0, "reflectance_percent": {"450 nm": 24, "550 nm": 19, "633 nm": 13, "650 nm": 11}, "permittivity_at_633_nm": {"ε1": 3.0, "ε2": 2.2}, "dip_in_reflectance": {"wavelength_nm": 670, "reflectance_percent": 10}, "interband_ε2": {"0.5 eV": 32, "0.75 eV": 6.5, "1 eV": 2.7, "1.25 eV": 1.6, "1.5 eV": 1.3, "2 eV": 2.1, "3 eV": 5.3, "5 eV": 8.4}, "colour_CIELAB": {"L*": 50, "a*": -3, "b*": -10, "C*": 11}, "sunlight_absorbed_by_an_opaque_piece_percent": 53, "daylight_through_a_10_nm_film_percent": 71, "width_of_hyperbolic_range_eV": 0.0, "absorption_of_a_small_sphere_in_water_um2_per_um3": {"400 to 700 nm": 10, "700 to 1350 nm": 25}, "mean_interband_ε2_from_800_to_2500_nm": 5.5}, "ground_state": {"method": "r²SCAN+rVV10", "program": "dft", "energy_above_hull_meV_per_atom": 30, "magnetic_order": "none"}, "notes_on_the_results": {"notes": ["With the transitions between bands, the lowest plasmon lies at 1.70 eV, where the mean ε₁ rises through zero and ε₂, with the free electrons' part, is 1.7. By axis, the lowest plasmons are: 1.74 eV across c and 1.61 eV along c.", "Up to 8 eV, the mean ε₂ of the transitions between bands has a local peak of 10 at 5.9 eV. It is already over 1 at 0.3 eV, the lowest energy that is looked at, so no onset is given. It is over 1 at the plasmon, so no clear window, in which it would stay under 1, opens there.", "At 633 nm, depending on the polarisation, it reflects 11% across c and 16% along c, a contrast of 5 points.", "Between 0.5 and 5 eV, a small sphere of it in water absorbs with its most prominent peak at 1.51 eV, where its cross-section for each volume is 72 μm² per μm³ and ε is −3.6 + 1.8i for the polarisation that absorbs most. The sphere's plasmon needs ε₁ near −3.5 and a small ε₂.", "From 5.86 eV to 6.02 eV, ε₁ is negative for one polarisation and positive for another, and that is the widest of several such stretches. But to count as hyperbolic it has to be larger in size than ε₂ in both, and no such range is 0.05 eV wide. Within that stretch it comes nearest at 5.95 eV, where ε is 0.66 + 11i across c and −0.58 + 9.3i along c.", "The remaining notes are on the crystal's structure and ground state.", "Another structure of this formula, one from Alexandria in space group C2/m, lies 17 meV per atom below the crystal."]}, "run_times": {"this_property": ["r²SCAN+rVV10 single point with independent-particle optics (6 atoms, 400 k-points, 102 bands, k·p interpolation between the k-points): 1.8 min on 4 vCPUs (Intel Xeon)."]}}